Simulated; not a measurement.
{"property": "segregation of a dopant, solute or vacancy to a planar fault", "host": "Ir", "host_structure": "fcc", "fault": "intrinsic stacking fault on (1 1 1)", "guest": "Ag on a site of Ir", "series": ["Guests on sites of Ir at the intrinsic stacking fault on (1 1 1) in fcc Ir"], "definition": "A segregation energy is that of the cell with the guest at a site, less that with it at the reference, 12.2 Å from the fault's middle. A negative one means that the fault binds the guest.", "method": "r²SCAN, with plane waves and PAW, in a fixed periodic cell of 132 sites, in which the faults lie 24 Å apart and the guest 9.4 Å from its images. The learned potential PET-MAD, which knows no charge, relaxed 15 starts, with the guest or its neighbours pushed off each site. r²SCAN relaxed every atom, from each ideal site, keeping each start's symmetry. The plane waves faded out smoothly about a cutoff of 570 eV, with Gaussian smearing of 0.2 eV, and energies are taken to zero width. It was relaxed on 4×4×1 k-points, and its energy is on 7×7×2. The DFT code's search for lower electronic states ran on each final structure, on the coarser mesh, and included magnetic ones. PBEsol and RPBE repeated the main sites as single points on r²SCAN's structures, at 330 and 330 eV. The structures were scaled by 0.996 for PBEsol and 1.011 for RPBE, which brings the pure host to that functional's own volume. There is no spin–orbit coupling, and no vibration or temperature. Neighbours are listed out to 3.32 Å, or to 1.22 times the nearest one's distance if that is more.", "known_errors": "No segregation energy has been checked directly. The changes that they imply in an intrinsic fault's energy missed their check against four measured alloys of Cu and Ag, with 5 to 10% of solute: all fell, as measured, but the median error was 75% (8 mJ/m²), and the three of Cu fell too far. Wider or longer cells, or denser k-meshes, moved the energies of ten substitutional solutes in nonmagnetic elemental metals by 0.005 eV (5%) on average, and at most by 0.02. Larger cells weren't tried in compounds. A search with three times the starts and no symmetry changed one of 13 cases drawn at random, none of them an interstitial, by over 0.01 eV. That was Ni in TiN, by 0.06, which can leave its site in several directions. A metal's expansion is an estimate, corrected by the finer mesh's stress and a guessed stiffness, and can differ by 0.05 Å from its relaxed structure's.", "segregation_energy_on_the_site_nearest_the_fault's_middle_eV": {"r2SCAN": -0.272, "PBEsol": -0.239, "RPBE": -0.231}, "agreement": "The methods agree on the sign. They span 0.041, or 17% of their mean size.", "sites": [{"height_ang": -1.12, "segregation_energy_eV": {"r2SCAN": -0.272, "PBEsol": -0.239, "RPBE": -0.231}, "r2SCAN": {"without_the_guest": {"stacking": "hexagonal", "neighbours_ang": "9 Ir at 2.718, 3 Ir at 2.741", "bader_charge_e": -0.02}, "neighbours_ang": "9 Ir at 2.757, 3 Ir at 2.775", "move_off_the_site_ang": 0.0, "bader_charge_e": 0.2, "segregation_on_the_coarser_mesh_eV": -0.313}}, {"height_ang": -3.34, "segregation_energy_eV": {"r2SCAN": -0.017, "PBEsol": -0.004, "RPBE": -0.004}, "r2SCAN": {"without_the_guest": {"stacking": "cubic", "neighbours_ang": "6 Ir at 2.715, 6 Ir at 2.719", "bader_charge_e": 0.02}, "neighbours_ang": "9 Ir at 2.751, 3 Ir at 2.770", "move_off_the_site_ang": 0.01, "bader_charge_e": 0.22, "segregation_on_the_coarser_mesh_eV": -0.047}}, {"height_ang": -5.55, "segregation_energy_eV": {"r2SCAN": 0.036}, "r2SCAN": {"without_the_guest": {"stacking": "cubic", "neighbours_ang": "3 Ir at 2.713, 9 Ir at 2.720", "bader_charge_e": 0.0}, "neighbours_ang": "6 Ir at 2.755, 6 Ir at 2.762", "move_off_the_site_ang": 0.0, "bader_charge_e": 0.2, "segregation_on_the_coarser_mesh_eV": 0.011}}, {"height_ang": -10.0, "segregation_energy_eV": {"r2SCAN": -0.007}, "r2SCAN": {"without_the_guest": {"stacking": "cubic", "neighbours_ang": "12 Ir at 2.719", "bader_charge_e": 0.0}, "neighbours_ang": "6 Ir at 2.755, 6 Ir at 2.763", "move_off_the_site_ang": 0.0, "bader_charge_e": 0.2, "segregation_on_the_coarser_mesh_eV": -0.031}}, {"height_ang": -12.22, "role": "the reference", "stands_at_eV": 0.0, "r2SCAN": {"without_the_guest": {"stacking": "cubic", "neighbours_ang": "12 Ir at 2.719", "bader_charge_e": 0.0}, "neighbours_ang": "6 Ir at 2.755, 6 Ir at 2.763", "move_off_the_site_ang": 0.0, "bader_charge_e": 0.2}}], "change_in_the_fault's_energy_for_each_percent_of_those_sites_mJ_per_m2": {"about": "It's an estimate for dilute guests spread at random, with no segregation. One part sums the energies on the 6 atomic planes of Ir nearest the fault, and is uncertain by about 1.1, from the reference alone. The other is from the clean fault's energies in the DFT code under biaxial strains of ±2%, as each per cent changes the lattice by +0.054%, taken as alike along all axes.", "r2SCAN": -13.6, "its_parts": {"from_the_sites": -12.7, "from_the_lattice": -0.9}}, "relaxation_volume_at_the_reference_from_the_cell's_pressure_r2SCAN_ang3": 2.3, "clean_fault_r2SCAN": {"energy_mJ_per_m2": 437, "expansion_along_the_normal_ang": 0.01, "volume_for_each_site_ang3": 14.22}, "perfect_crystal_r2SCAN": {"space_group": "Fm-3m (225)", "unstrained_cell_to_which_the_indices_refer": {"a_ang": 3.845, "b_ang": 3.845, "c_ang": 3.845, "alpha": 90.0, "beta": 90.0, "gamma": 90.0}, "bulk_modulus_at_fixed_shape_and_sites_GPa": 377}, "structures_r2SCAN": {"about": "The atoms are those nearest the guest, in Å from it, with z along the fault's normal.", "cell_ang": [[8.157, -4.709, 0.0], [0.0, 9.419, 0.0], [0.0, 0.0, 24.431]], "at_a_height_of_-1.12_ang": ["Ag 0.000 0.000 0.000", "Ir 1.374 2.391 -0.004", "Ir 2.757 -0.005 -0.004", "Ir -1.383 -2.385 -0.004", "Ir 1.383 -2.385 -0.004", "Ir -2.757 -0.005 -0.004", "Ir -1.374 2.391 -0.004", "Ir 1.380 0.797 -2.252", "Ir 0.000 -1.593 -2.252", "Ir -1.380 0.797 -2.252", "Ir 1.381 0.797 2.272", "Ir 0.000 -1.594 2.272", "Ir -1.381 0.797 2.272", "Ir -2.705 -1.562 -2.212", "Ir 2.705 -1.562 -2.212", "Ir 0.000 3.123 -2.212", "Ir -2.706 -1.562 2.233", "Ir 2.706 -1.562 2.233", "Ir 0.000 3.125 2.233", "Ir 0.000 0.000 4.440", "Ir -1.360 -0.785 -4.437", "Ir 0.000 1.570 -4.437", "Ir 1.360 -0.785 -4.437", "Ir 4.077 2.354 -0.003", "Ir 0.000 -4.708 -0.003", "Ir -4.077 2.354 -0.003", "Ir 2.720 3.138 -2.223", "Ir 4.078 0.787 -2.223", "Ir -1.358 -3.925 -2.223", "Ir 1.358 -3.925 -2.223"], "at_the_reference": ["Ag 0.000 0.000 0.000", "Ir 1.377 2.386 0.000", "Ir 2.755 0.000 0.000", "Ir -1.377 -2.386 0.000", "Ir 1.377 -2.386 0.000", "Ir -2.755 0.000 0.000", "Ir -1.377 2.386 0.000", "Ir 1.379 0.796 -2.259", "Ir -1.379 -0.796 2.259", "Ir 1.379 -0.796 2.259", "Ir 0.000 -1.592 -2.259", "Ir 0.000 1.592 2.259", "Ir -1.379 0.796 -2.259", "Ir 2.707 1.563 2.212", "Ir -2.707 -1.563 -2.212", "Ir 0.000 -3.126 2.212", "Ir 2.707 -1.563 -2.212", "Ir -2.707 1.563 2.212", "Ir 0.000 3.126 -2.212", "Ir 4.078 2.355 0.000", "Ir 0.000 4.709 0.000", "Ir 4.078 -2.355 0.000", "Ir 2.722 -3.138 2.224", "Ir 1.357 -3.926 -2.224", "Ir -1.357 3.926 2.224", "Ir -2.722 3.138 -2.224", "Ir 1.361 0.786 4.446", "Ir -1.361 -0.786 -4.446", "Ir 0.000 -1.571 4.446", "Ir 1.361 -0.786 -4.446"]}, "run_times": ["r²SCAN relaxation of the perfect crystal, in the DFT code (1 atoms): 14 s on 8 vCPUs (AMD EPYC).", "r²SCAN relaxation of a fault, with single points of it and of the perfect crystal, in the DFT code, in which at least one calculation stopped for want of memory (11 atoms): 489 s on 16 vCPUs (AMD EPYC).", "a search of a guest's sites and forms on the learned potential PET-MAD (132 atoms): 60 s on 16 vCPUs (AMD EPYC).", "r²SCAN runs of the wide cell without a guest, in the DFT code, 2 runs (132 atoms): 116 to 470 s each on 16 vCPUs (AMD EPYC).", "r²SCAN relaxation and single point of a guest at one site, in the DFT code, 5 runs (132 atoms): 1,740 to 3,678 s each on 16 vCPUs (AMD EPYC, Intel Xeon).", "PBEsol search for the perfect crystal's volume, in the DFT code (1 atoms): 5 s on 8 vCPUs (AMD EPYC).", "PBEsol single points on r²SCAN's structures, in the DFT code, 3 runs (132 atoms): 343 to 649 s each on 16 vCPUs (AMD EPYC, Intel Xeon).", "RPBE search for the perfect crystal's volume, in the DFT code (1 atoms): 4 s on 8 vCPUs (AMD EPYC).", "RPBE single points on r²SCAN's structures, in the DFT code, 3 runs (132 atoms): 413 to 641 s each on 16 vCPUs (AMD EPYC)."]}